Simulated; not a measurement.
{"formula": "Eu2ZnO2BrCl", "space_group": "I4mm", "property": "relaxed structure and formation energy", "method": {"name": "r²SCAN", "program": "dft", "known_error": "On oxides and halides in our tests, it missed measured formation enthalpies by 0.07 eV per atom and volumes by 1% on average. Its competing phases and elements may have used any of our builds. Put on one zero, their energies agreed within 0.13 meV per atom in nine of ten, but about one magnetic run in fifty ended in another state."}, "notes": ["A learned potential took the relaxation's first steps, and DFT finished it. No distortion of lower symmetry was looked for, except any that an order of spins or orbitals brings, so the crystal may be unstable against one.", "The hull is built from a list of measured and predicted phases of these elements, in the same method. Most of those were relaxed by a learned potential and then loosely by DFT, which in a few left the potential's cell as it was.", "A label such as Eu1 counts that element's sites, in the structure's order.", "Our list of phases has no other structure of this formula, so none was compared.", "r²SCAN can make the volume of a compound of divalent Eu 5% too small.", "Going by its formulas, the lowest mixture of competing phases holds more trivalent Eu than the crystal does. r²SCAN binds that ion too weakly, and so puts the crystal too low against that mixture, by up to about 60 meV per atom.", "r²SCAN can choose the wrong magnetic order, or give one to a crystal that really has none."], "structure": {"cell": {"a": 4.05, "c": 15.947}, "sites": [["Eu", "2a", 0, 0, 0], ["Eu", "2a", 0, 0, 0.204], ["Zn", "2a", 0, 0, 0.6016], ["O", "4b", 0, 0.5, 0.1037], ["Br", "2a", 0, 0, 0.7894], ["Cl", "2a", 0, 0, 0.4331]], "relaxed_in": "r²SCAN", "before_relaxation": {"source": "a calculated one from the Open Quantum Materials Database", "space_group": "I4mm", "cell": {"a": 4.005, "c": 15.38}, "sites": [["Eu", "2a", 0, 0, 0], ["Eu", "2a", 0, 0, 0.2009], ["Zn", "2a", 0, 0, 0.6001], ["O", "4b", 0, 0.5, 0.1021], ["Br", "2a", 0, 0, 0.7887], ["Cl", "2a", 0, 0, 0.4286]]}}, "values": {"formation_energy_eV_per_atom": -2.423, "energy_above_hull_meV_per_atom": 104, "cohesive_energy_eV_per_atom": 4.44, "band_gap_eV": 0.4, "gap_is_direct": false, "least_direct_gap_eV": 0.52, "density_g_per_cm3": 6.56, "volume_Å3_per_atom": 18.68, "magnetic_order": "ferromagnetic", "kind_of_order_is_decided_in_this_method": true, "net_moment_μB_per_formula_unit": 14.0, "dimensions_of_bonding": 3, "is_polar": true, "nearest_neighbours_Å": {"Zn–O": 2.03, "Eu–O": 2.58, "Zn–Cl": 2.69, "Zn–Br": 3.0}, "neighbours": {"Eu1": "4 O at 2.61 Å, 4 Cl at 3.06 Å, 1 Eu at 3.25 Å, 4 Zn at 3.29 Å and 1 Br at 3.36 Å", "Eu2": "4 O at 2.58 Å, 4 Br at 3.17 Å, 1 Eu at 3.25 Å, 4 Zn at 3.30 Å and 1 Cl at 3.65 Å", "Zn": "4 O at 2.03 Å, 1 Cl at 2.69 Å and 1 Br at 3.00 Å [ZnO₄ClBr octahedron]", "O": "2 Zn at 2.03 Å (178° apart) and 4 Eu (2 at 2.58 and 2 at 2.61 Å)", "Br": "1 Zn at 3.00 Å and 5 Eu (4 at 3.17 and 1 at 3.36 Å)", "Cl": "1 Zn at 2.69 Å and 5 Eu (4 at 3.06 and 1 at 3.65 Å)"}, "lowest_mixture_of_other_formulas": [{"formula": "EuBrCl", "space_group": "Pnma", "share_of_atoms": 0.286, "formation_energy_eV_per_atom": -2.565, "structure_is_from": "the Materials Project"}, {"formula": "Eu2O2Br", "space_group": "P-3m1", "share_of_atoms": 0.238, "formation_energy_eV_per_atom": -3.052, "structure_is_by_analogy": true}, {"formula": "Eu2O2Cl", "space_group": "P-3m1", "share_of_atoms": 0.238, "formation_energy_eV_per_atom": -3.177, "structure_is_by_analogy": true}, {"formula": "ZnO", "space_group": "P6_3mc", "share_of_atoms": 0.191, "formation_energy_eV_per_atom": -1.636, "structure_is_from": "the Materials Project"}, {"formula": "Zn", "share_of_atoms": 0.048}], "energy_above_that_mixture_meV_per_atom": 104}, "notes_on_the_results": {"notes": ["Through its 4 O, 1 Br and 4 Cl, Eu1 shares faces with 5 Eu and 4 Zn, edges with 4 Eu, and corners with 8 Eu and 1 Zn. Through its 4 O, 4 Br and 1 Cl, Eu2 shares faces with 5 Eu and 4 Zn, edges with 4 Eu, and corners with 8 Eu and 1 Zn. Through its 4 O, 1 Br and 1 Cl, Zn shares faces with 8 Eu, and corners with 2 Eu and 4 Zn (Zn–O–Zn 178°).", "The formation energy is relative to distorted bcc Eu (antiferromagnetic in r²SCAN), hcp Zn, O₂ molecules, solid Br₂ and Cl₂ molecules.", "The band gap is indirect, from the zone-boundary point k = (0.5, 0.5, 0.5) to Γ. Both edges of the gap belong to the majority spin. The least direct gap within one spin lies at Γ. r²SCAN puts europium's filled 4f states too high, so the real gap may be much wider than r²SCAN's. Here k is in the reciprocal axes of the conventional cell."]}, "run_times": {"relaxation_and_ground_state": ["The learned potential PET-OMat, first guess at the structure, which DFT may not use (7 atoms): 9 s on 4 vCPUs (Intel Xeon).", "r²SCAN single point, 14 runs (spin-polarised): from 14 s (7 atoms, 147 k-points, light settings) to 44 s (14 atoms, 196 k-points) on 4 vCPUs (Intel Xeon), summing to 5.7 min.", "r²SCAN single point, 4 runs (spin-polarised, light settings): from 7 s (14 atoms, 100 k-points) to 89 s (28 atoms, 128 k-points) on 16 vCPUs, summing to 2.2 min.", "r²SCAN relaxation (7 atoms, 147 k-points, spin-polarised, 5 steps): 30 s on 4 vCPUs (Intel Xeon).", "r²SCAN single point with band energies (7 atoms, 392 k-points, bands at 128 k-points, spin-polarised): 18 s on 16 vCPUs (Intel Xeon).", "r²SCAN single point with band energies (7 atoms, 392 k-points, bands at 25 k-points, spin-polarised): 36 s on 4 vCPUs (Intel Xeon).", "Together these used 68 vCPU-minutes."]}}